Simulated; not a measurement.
{"material": "Bi(0001) on YB₂(10−11) (aluminium diboride structure)", "family": "metal films on ceramics with which they would react", "design": {"metal": "Bi(0001)", "substrate": "YB2(10-11)"}, "interface": "Bi(0001) on YB₂(10−11) (aluminium diboride structure)", "metal_structure": "α-arsenic", "model": "A clean film on a clean face, at 0 K. It is strained to a common cell with at least six of its atoms to a layer, and never to a smaller one or a multiple of that, even where the two lattices match, so it usually meets the face at many different sites. The work of adhesion is the work to part them, or twice the metal's surface energy if that is less. The contact angle follows from it by the Young–Dupré equation.", "method": "r²SCAN+rVV10 with PAW at 450 eV, in the DFT code. The learned potential PET-MAD searched for the face's reconstruction and the film's placing, and DFT relaxed the lowest that it found, with the ceramic's lower half held and the film's outer layers rigid. There is no dipole correction. Each material's crystal and surface energy, and an insulator's band edges, were calculated once beforehand, and aren't among this design's timed runs.", "check_against_measurements": {"summary": "This method failed its check. On 45 pairs that would react, changes in the work of adhesion were 1.3 J/m² from those of liquid drops, mostly read at second hand, where 0.45 was allowed and predicting none gives 0.94. Under half of the large changes had the right sign. The drops' works were divided by 0.78, for temperature. A real drop lies on the products of its reaction, while this film lies on the unreacted crystal. The angle was not scored, and the height and any barrier are unchecked.", "properties": {}}, "warnings": ["There is no spin–orbit coupling, which weakens the bonds of metallic bismuth, and lowers the conduction edge of a compound of lead or bismuth."], "caution": "Some of these results are doubtful; see the notes after them.", "work_of_adhesion_J_per_m2": 0.62, "work_to_part_J_per_m2": 1.29, "work_to_part_before_sides_relax_J_per_m2": 2.22, "work_to_part_by_PET_MAD_J_per_m2": 1.2, "given_back_as_sides_relax_J_per_m2": {"film": 0.85, "ceramic": 0.08}, "contact_angle_degrees": 0, "metal_surface_energy_J_per_m2": 0.31, "ceramic_surface_energy_mean_of_both_faces_J_per_m2": 2.04, "first_layer_above_highest_ceramic_atom_angstrom": 2.26, "first_layer_to_nearest_ceramic_atom": {"Bi–B": {"least_angstrom": 2.39, "mean_angstrom": 2.54, "film_atoms": 8, "film_atoms_near_the_least": 7, "near_means_within_angstrom": 0.35}, "Bi–Y": {"least_angstrom": 3.19, "mean_angstrom": 3.38, "film_atoms": 8, "film_atoms_near_the_least": 7, "near_means_within_angstrom": 0.35}}, "in_the_top_angstrom_of_a_cell_of_the_bare_face": "1 Y and 2 B", "area_angstrom2": 142.3, "film_principal_strains": [0.052, -0.045], "angle_as_laid_between_film_shortest_in_plane_bond_and_face_shortest_repeat_degrees": 14.8, "k_mesh": [2, 2, 1], "crystals": ["YB₂ is indexed in P6/mmm, with a = 3.294 Å, c = 3.857 Å, as DFT relaxed it. It started from the Crystallography Open Database's entry 1510853, which PET-MAD relaxed first.", "Bi is indexed in R-3m, with a = 4.521 Å, c = 12.034 Å, as DFT relaxed it. It started from the Crystallography Open Database's entry 9009658, which PET-MAD relaxed first."], "structure_relaxed_by_PET_MAD": {"cell_angstrom": [[-11.215, -3.116, 0.0], [0.793, -12.464, 0.0], [0.0, 0.0, 31.246]], "elements": ["B", "B", "B", "B", "B", "B", "B", "B", "B", "Y", "Y", "Y", "Y", "Y", "Y", "Y", "Y", "Y", "B", "B", "B", "B", "B", "B", "B", "B", "B", "B", "B", "B", "B", "B", "B", "B", "B", "B", "Y", "Y", "Y", "Y", "Y", "Y", "Y", "Y", "Y", "B", "B", "B", "B", "B", "B", "B", "B", "B", "B", "B", "B", "B", "B", "B", "B", "B", "B", "Y", "Y", "Y", "Y", "Y", "Y", "Y", "Y", "Y", "B", "B", "B", "B", "B", "B", "B", "B", "B", "B", "B", "B", "B", "B", "B", "B", "B", "B", "Y", "Y", "Y", "Y", "Y", "Y", "Y", "Y", "Y", "B", "B", "B", "B", "B", "B", "B", "B", "B", "Bi", "Bi", "Bi", "Bi", "Bi", "Bi", "Bi", "Bi", "Bi", "Bi", "Bi", "Bi", "Bi", "Bi", "Bi", "Bi", "Bi", "Bi", "Bi", "Bi", "Bi", "Bi", "Bi", "Bi", "Bi", "Bi", "Bi", "Bi", "Bi", "Bi", "Bi", "Bi", "Bi", "Bi", "Bi", "Bi", "Bi", "Bi", "Bi", "Bi", "Bi", "Bi", "Bi", "Bi", "Bi", "Bi", "Bi", "Bi"], "positions_angstrom": [[-7.639, -9.57, 5.525], [-1.496, -6.454, 5.525], [-6.569, -6.454, 5.525], [-0.427, -3.338, 5.525], [-5.499, -3.338, 5.525], [-10.572, -3.338, 5.525], [-3.636, -12.686, 5.525], [-8.709, -12.686, 5.525], [-2.566, -9.57, 5.525], [-5.105, -10.44, 5.5], [-10.178, -10.44, 5.5], [-4.035, -7.324, 5.5], [-9.108, -7.324, 5.5], [-2.966, -4.208, 5.5], [-8.038, -4.208, 5.5], [-1.896, -1.092, 5.5], [-6.175, -13.556, 5.5], [-0.033, -10.44, 5.5], [-7.65, -11.308, 6.014], [-1.508, -8.192, 6.014], [-6.58, -8.192, 6.014], [-0.438, -5.076, 6.014], [-5.51, -5.076, 6.014], [-10.583, -5.076, 6.014], [-4.441, -1.96, 6.014], [-8.72, -14.424, 6.014], [-2.578, -11.308, 6.014], [-6.485, -11.708, 7.512], [-0.342, -8.592, 7.512], [-5.415, -8.592, 7.512], [-10.487, -8.592, 7.512], [-4.345, -5.476, 7.512], [-9.418, -5.476, 7.512], [-3.275, -2.36, 7.512], [-8.348, -2.36, 7.512], [-1.412, -11.708, 7.512], [-8.023, -9.438, 7.958], [-1.88, -6.322, 7.958], [-6.953, -6.322, 7.958], [-0.81, -3.206, 7.958], [-5.883, -3.206, 7.958], [-10.956, -3.206, 7.958], [-4.02, -12.554, 7.958], [-9.092, -12.554, 7.958], [-2.95, -9.438, 7.958], [-5.469, -10.314, 8.277], [-10.542, -10.314, 8.277], [-4.399, -7.198, 8.277], [-9.472, -7.198, 8.277], [-3.33, -4.082, 8.277], [-8.402, -4.082, 8.277], [-2.26, -0.966, 8.277], [-6.539, -13.43, 8.277], [-0.397, -10.314, 8.277], [-4.381, -10.689, 9.872], [-9.447, -10.684, 9.88], [-3.304, -7.572, 9.88], [-8.396, -7.567, 9.858], [-2.251, -4.455, 9.873], [-7.332, -4.447, 9.869], [-1.181, -1.34, 9.877], [-5.449, -13.807, 9.886], [0.682, -10.681, 9.878], [-6.885, -11.563, 10.21], [-0.749, -8.44, 10.211], [-5.811, -8.45, 10.186], [0.324, -5.339, 10.154], [-4.751, -5.34, 10.182], [-9.84, -5.336, 10.17], [-3.688, -2.229, 10.196], [-7.97, -14.672, 10.21], [-1.826, -11.574, 10.206], [-4.395, -12.446, 10.621], [-9.462, -12.411, 10.623], [-3.316, -9.306, 10.61], [-8.398, -9.304, 10.608], [-2.258, -6.19, 10.614], [-7.364, -6.176, 10.582], [-1.202, -3.077, 10.616], [-6.271, -3.074, 10.626], [0.663, -12.425, 10.608], [-7.295, -9.653, 12.092], [-1.147, -6.548, 12.092], [-6.243, -6.558, 11.98], [-0.116, -3.463, 12.082], [-5.183, -3.474, 12.11], [-10.274, -3.454, 12.03], [-3.315, -12.821, 12.07], [-8.376, -12.781, 12.07], [-2.23, -9.682, 12.028], [-4.716, -10.565, 12.681], [-9.807, -10.552, 12.699], [-3.659, -7.47, 12.778], [-8.782, -7.44, 12.607], [-2.616, -4.355, 12.639], [-7.698, -4.301, 12.657], [-1.532, -1.221, 12.749], [-5.831, -13.686, 12.787], [0.32, -10.552, 12.684], [-7.335, -11.388, 12.687], [-1.207, -8.288, 12.684], [-6.298, -8.253, 12.613], [-0.144, -5.172, 12.611], [-5.228, -5.214, 12.622], [-10.303, -5.173, 12.605], [-4.13, -2.076, 12.66], [-8.432, -14.519, 12.667], [-2.28, -11.42, 12.669], [-9.09, -17.793, 15.026], [-13.583, -21.154, 15.769], [-12.467, -26.964, 15.08], [-16.728, -22.211, 14.582], [-17.409, -26.946, 15.114], [-14.19, -18.022, 15.097], [-20.521, -24.312, 15.396], [-18.994, -30.289, 15.056], [-11.628, -17.12, 16.607], [-15.638, -19.919, 17.784], [-14.963, -25.033, 15.742], [-18.365, -21.215, 17.549], [-17.962, -24.213, 17.288], [-16.242, -29.688, 16.235], [-11.283, -20.104, 17.487], [-22.57, -27.115, 15.072], [-10.634, -14.561, 20.122], [-13.239, -18.456, 20.122], [-11.54, -22.741, 20.122], [-17.544, -18.067, 20.122], [-15.844, -22.351, 20.122], [-14.145, -26.636, 20.122], [-20.149, -21.962, 20.122], [-18.45, -26.246, 20.122], [-10.936, -17.288, 21.735], [-13.541, -21.183, 21.735], [-11.842, -25.467, 21.735], [-17.846, -20.793, 21.735], [-16.146, -25.078, 21.735], [-15.24, -16.898, 21.735], [-20.451, -24.688, 21.735], [-18.752, -28.973, 21.735], [-12.937, -15.73, 24.133], [-15.542, -19.625, 24.133], [-13.843, -23.909, 24.133], [-19.847, -19.235, 24.133], [-18.148, -23.52, 24.133], [-16.448, -27.804, 24.133], [-11.238, -20.014, 24.133], [-20.753, -27.415, 24.133], [-10.634, -14.561, 25.746], [-13.239, -18.456, 25.746], [-11.54, -22.741, 25.746], [-17.544, -18.067, 25.746], [-15.844, -22.351, 25.746], [-14.145, -26.636, 25.746], [-20.149, -21.962, 25.746], [-18.45, -26.246, 25.746]]}, "structure_relaxed_by_DFT": {"cell_angstrom": [[-11.215, -3.116, 0.0], [0.793, -12.464, 0.0], [0.0, 0.0, 31.246]], "elements": ["B", "B", "B", "B", "B", "B", "B", "B", "B", "Y", "Y", "Y", "Y", "Y", "Y", "Y", "Y", "Y", "B", "B", "B", "B", "B", "B", "B", "B", "B", "B", "B", "B", "B", "B", "B", "B", "B", "B", "Y", "Y", "Y", "Y", "Y", "Y", "Y", "Y", "Y", "B", "B", "B", "B", "B", "B", "B", "B", "B", "B", "B", "B", "B", "B", "B", "B", "B", "B", "Y", "Y", "Y", "Y", "Y", "Y", "Y", "Y", "Y", "B", "B", "B", "B", "B", "B", "B", "B", "B", "B", "B", "B", "B", "B", "B", "B", "B", "B", "Y", "Y", "Y", "Y", "Y", "Y", "Y", "Y", "Y", "B", "B", "B", "B", "B", "B", "B", "B", "B", "Bi", "Bi", "Bi", "Bi", "Bi", "Bi", "Bi", "Bi", "Bi", "Bi", "Bi", "Bi", "Bi", "Bi", "Bi", "Bi", "Bi", "Bi", "Bi", "Bi", "Bi", "Bi", "Bi", "Bi", "Bi", "Bi", "Bi", "Bi", "Bi", "Bi", "Bi", "Bi", "Bi", "Bi", "Bi", "Bi", "Bi", "Bi", "Bi", "Bi", "Bi", "Bi", "Bi", "Bi", "Bi", "Bi", "Bi", "Bi"], "positions_angstrom": [[-7.639, -9.57, 5.525], [-1.496, -6.454, 5.525], [-6.569, -6.454, 5.525], [-0.427, -3.338, 5.525], [-5.499, -3.338, 5.525], [-10.572, -3.338, 5.525], [-3.636, -12.686, 5.525], [-8.709, -12.686, 5.525], [-2.566, -9.57, 5.525], [-5.105, -10.44, 5.5], [-10.178, -10.44, 5.5], [-4.035, -7.324, 5.5], [-9.108, -7.324, 5.5], [-2.966, -4.208, 5.5], [-8.038, -4.208, 5.5], [-1.896, -1.092, 5.5], [-6.175, -13.556, 5.5], [-0.033, -10.44, 5.5], [-7.65, -11.308, 6.014], [-1.508, -8.192, 6.014], [-6.58, -8.192, 6.014], [-0.438, -5.076, 6.014], [-5.51, -5.076, 6.014], [-10.583, -5.076, 6.014], [-4.441, -1.96, 6.014], [-8.72, -14.424, 6.014], [-2.578, -11.308, 6.014], [-6.485, -11.708, 7.512], [-0.342, -8.592, 7.512], [-5.415, -8.592, 7.512], [-10.487, -8.592, 7.512], [-4.345, -5.476, 7.512], [-9.418, -5.476, 7.512], [-3.275, -2.36, 7.512], [-8.348, -2.36, 7.512], [-1.412, -11.708, 7.512], [-8.023, -9.438, 7.958], [-1.88, -6.322, 7.958], [-6.953, -6.322, 7.958], [-0.81, -3.206, 7.958], [-5.883, -3.206, 7.958], [-10.956, -3.206, 7.958], [-4.02, -12.554, 7.958], [-9.092, -12.554, 7.958], [-2.95, -9.438, 7.958], [-5.469, -10.314, 8.277], [-10.542, -10.314, 8.277], [-4.399, -7.198, 8.277], [-9.472, -7.198, 8.277], [-3.33, -4.082, 8.277], [-8.402, -4.082, 8.277], [-2.26, -0.966, 8.277], [-6.539, -13.43, 8.277], [-0.397, -10.314, 8.277], [-4.402, -10.681, 9.856], [-9.472, -10.677, 9.856], [-3.326, -7.567, 9.852], [-8.409, -7.565, 9.841], [-2.264, -4.449, 9.852], [-7.349, -4.44, 9.847], [-1.208, -1.332, 9.849], [-5.476, -13.8, 9.847], [0.652, -10.67, 9.854], [-6.907, -11.551, 10.175], [-0.763, -8.431, 10.176], [-5.811, -8.452, 10.142], [0.314, -5.333, 10.126], [-4.761, -5.335, 10.154], [-9.855, -5.336, 10.134], [-3.709, -2.226, 10.148], [-7.996, -14.669, 10.16], [-1.848, -11.569, 10.176], [-4.44, -12.433, 10.612], [-9.508, -12.398, 10.61], [-3.349, -9.291, 10.598], [-8.43, -9.286, 10.602], [-2.282, -6.176, 10.606], [-7.393, -6.181, 10.578], [-1.243, -3.058, 10.601], [-6.306, -3.054, 10.603], [0.615, -12.415, 10.603], [-7.349, -9.641, 12.038], [-1.189, -6.53, 12.039], [-6.27, -6.557, 11.974], [-0.149, -3.446, 12.033], [-5.226, -3.444, 12.035], [-10.312, -3.436, 11.991], [-3.358, -12.809, 12.016], [-8.422, -12.772, 12.003], [-2.269, -9.665, 11.982], [-4.793, -10.565, 12.636], [-9.887, -10.531, 12.674], [-3.719, -7.428, 12.737], [-8.826, -7.42, 12.607], [-2.654, -4.32, 12.624], [-7.759, -4.281, 12.575], [-1.621, -1.185, 12.694], [-5.924, -13.658, 12.748], [0.262, -10.541, 12.652], [-7.38, -11.387, 12.636], [-1.255, -8.28, 12.641], [-6.33, -8.273, 12.566], [-0.18, -5.157, 12.563], [-5.252, -5.18, 12.585], [-10.343, -5.146, 12.56], [-4.189, -2.063, 12.609], [-8.476, -14.507, 12.61], [-2.322, -11.393, 12.631], [-9.134, -17.801, 14.968], [-13.522, -21.15, 15.688], [-12.671, -26.874, 15.029], [-16.796, -21.96, 14.531], [-17.633, -26.796, 15.031], [-14.239, -18.01, 15.039], [-20.461, -24.399, 15.424], [-19.001, -30.28, 14.994], [-11.688, -16.978, 16.423], [-15.585, -19.791, 17.565], [-15.227, -24.786, 15.555], [-18.42, -20.858, 17.413], [-17.98, -23.917, 17.273], [-16.317, -29.4, 16.129], [-11.271, -20.036, 17.367], [-22.724, -27.101, 15.022], [-10.673, -14.599, 19.788], [-13.279, -18.494, 19.788], [-11.58, -22.778, 19.788], [-17.584, -18.104, 19.788], [-15.884, -22.389, 19.788], [-14.185, -26.673, 19.788], [-20.189, -21.999, 19.788], [-18.49, -26.284, 19.788], [-10.975, -17.326, 21.401], [-13.581, -21.22, 21.401], [-11.882, -25.505, 21.401], [-17.886, -20.831, 21.401], [-16.186, -25.115, 21.401], [-15.28, -16.936, 21.401], [-20.491, -24.726, 21.401], [-18.792, -29.01, 21.401], [-12.977, -15.768, 23.799], [-15.582, -19.662, 23.799], [-13.883, -23.947, 23.799], [-19.887, -19.273, 23.799], [-18.188, -23.557, 23.799], [-16.488, -27.842, 23.799], [-11.278, -20.052, 23.799], [-20.793, -27.452, 23.799], [-10.673, -14.599, 25.412], [-13.279, -18.494, 25.412], [-11.58, -22.778, 25.412], [-17.584, -18.104, 25.412], [-15.884, -22.389, 25.412], [-14.185, -26.673, 25.412], [-20.189, -21.999, 25.412], [-18.49, -26.284, 25.412]]}, "work_of_adhesion_is_capped": "The calculated work to part is larger than the metal's own work of cohesion, so the work of adhesion is the latter. The work to part is the interface's, and a margin of under about 0.1 J/m² doesn't settle which would break first.", "notes_on_the_results": {"warnings": ["The first layer's atoms have moved sideways against one another by 1.4 Å in rms, so that layer has turned or rearranged under the rest of the film, and the results are for that structure. In PET-MAD this placing takes 1.20 J/m² to part, against a median of 1.12 for all 16.", "Relaxed from where they part, the two sides would give 1.48 J/m². The work to part is less, since a side lies lower when it's relaxed as it was first made.", "In every placing that PET-MAD tried, some atom left its layer, so this interface is not abrupt.", "By PET-MAD's energies of known phases, these two would react, by 0.25 eV an atom. This is their contact before any new phase has grown."]}, "run_times": ["search of a film's placings with PET-MAD (156 atoms): 136 s on 16 vCPUs (AMD EPYC).", "r²SCAN+rVV10 relaxation of a slab, 6 runs (48 to 156 atoms): 29 to 842 s each on 16 vCPUs (AMD EPYC, Intel Xeon)."]}